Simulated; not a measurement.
{"formula": "Mg3Rh2", "space_group": "P4/mbm", "property": "relaxed structure and formation energy", "method": {"name": "r²SCAN", "program": "dft", "known_error": "On alloys and other crystals with few anions or none in our tests, it missed measured formation enthalpies by 0.05 eV per atom and volumes by 1.5% on average. Its competing phases and elements may have used any of our builds. Put on one zero, their energies agreed within 0.13 meV per atom in nine of ten, but about one magnetic run in fifty ended in another state."}, "notes": ["DFT took every step of the relaxation. No distortion of lower symmetry was looked for, except any that an order of spins or orbitals brings, so the crystal may be unstable against one.", "The hull is built from a list of measured and predicted phases of these elements, in the same method. Most of those were relaxed by a learned potential and then loosely by DFT, which in a few left the potential's cell as it was.", "In our tests the cohesive energies of 22 transition metals missed by 0.4 eV per atom on average, and a compound carries its elements' errors in proportion.", "The states at the Fermi level are averaged over about 0.1 eV.", "A label such as Mg1 counts that element's sites, in the structure's order.", "The formation energy is relative to hcp Mg and fcc Rh."], "values": {"formation_energy_eV_per_atom": -0.394, "energy_above_hull_meV_per_atom": 52, "cohesive_energy_eV_per_atom": 3.6, "band_gap_eV": 0.0, "states_at_fermi_level_per_eV_per_atom": 0.21, "unenhanced_sommerfeld_coefficient_mJ_per_K2_per_mol_of_atoms": 0.49, "density_g_per_cm3": 5.54, "volume_Å3_per_atom": 16.71, "magnetic_order": "none", "dimensions_of_bonding": 3, "is_polar": false, "nearest_neighbours_Å": {"Mg–Rh": 2.63}, "neighbours": {"Mg1": "4 Rh at 2.63 Å and 8 Mg at 3.14 Å", "Mg2": "6 Rh (2 at 2.65 and 4 at 2.72 Å) and 5 Mg (1 at 3.04 and 4 at 3.14 Å)", "Rh": "8 Mg (2 at 2.63, 2 at 2.65 and 4 at 2.72 Å) and 1 Rh at 2.70 Å"}, "lowest_mixture_of_other_formulas": [{"formula": "Mg2Rh", "space_group": "I4/mmm", "share_of_atoms": 0.6, "formation_energy_eV_per_atom": -0.429, "structure_is_from": "the Materials Project"}, {"formula": "MgRh", "space_group": "Pm-3m", "share_of_atoms": 0.4, "formation_energy_eV_per_atom": -0.467, "structure_is_from": "the Materials Project"}], "energy_above_that_mixture_meV_per_atom": 50}, "structure": {"cell": {"a": 6.813, "c": 3.6}, "sites": [["Mg", "2a", 0, 0, 0], ["Mg", "4h", 0.1579, 0.6579, 0.5], ["Rh", "4g", 0.3599, 0.8599, 0]], "relaxed_in": "r²SCAN", "before_relaxation": {"source": "a calculated one from the Alexandria database", "space_group": "P4/mbm", "cell": {"a": 6.885, "c": 3.609}, "sites": [["Mg", "2a", 0, 0, 0], ["Mg", "4h", 0.1565, 0.6565, 0.5], ["Rh", "4g", 0.3586, 0.8586, 0]]}}, "notes_on_the_results": {"notes": ["The crystal lies 52 meV per atom above another structure of this formula, one built by analogy with a form of Rh₂Pt₃, in space group I4/mmm. That structure has a formation energy of −0.446 eV per atom and 16.0 Å³ per atom, and is listed with 5 atoms in its primitive cell. On its own mesh of k-points, that structure's gap is zero in r²SCAN.", "No lower state came from starting with parallel spins.", "It has no gap, as the valence and conduction bands overlap, by at least 0.55 eV."]}, "run_times": {"relaxation_and_ground_state": ["The learned potential PET-MAD, first guess at the structure, which DFT may not use (10 atoms): 16 s on 4 vCPUs (AMD EPYC).", "r²SCAN single point, 10 runs (10 atoms): from 4 s (180 k-points, light settings) to 15 s (180 k-points, spin-polarised, light settings) on 4 vCPUs (AMD EPYC), summing to 1.7 min.", "r²SCAN relaxation, 3 runs (10 atoms): from 7 s (80 k-points, 4 steps) to 25 s (224 k-points, 6 steps) on 4 vCPUs (AMD EPYC), summing to 45 s.", "r²SCAN relaxation (10 atoms, 504 k-points, 5 steps): 11 s on 16 vCPUs (AMD EPYC).", "r²SCAN single point with band energies, 2 runs (10 atoms, 252 k-points): 7 s (bands at 148 k-points) and 11 s (bands at 429 k-points) on 16 vCPUs (AMD EPYC).", "r²SCAN single point with band energies, 2 runs (10 atoms, 252 k-points): 11 s (bands at 8 k-points) and 12 s (bands at 10 k-points) on 4 vCPUs (AMD EPYC).", "Together these used 20 vCPU-minutes."]}}